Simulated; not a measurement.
{"formula": "Cs2KMg2I7", "space_group": "I4/mmm", "property": "orbital make-up of the electronic states", "method": {"name": "r²SCAN+rVV10, with Löwdin's projections of the states", "program": "our DFT code", "known_error": "In our tests on 61 crystals, our DFT code and VASP agreed within 0.05 eV on a centre and 1 point on a share nine times in ten, but another choice of orbitals often changes a share by 10 to 60% of itself, and typically moves a centre by 0.1 eV, or by 0.3 for an early metal's d and 0.7 for a metal's p."}, "notes": ["Our DFT code projects the states on free atoms' orbitals, made orthogonal by Löwdin's method, and our own script averages over energy, so counts and shares are approximate.", "A shell's centre is the mean energy of the middle 80% of its filled states, over all its element's atoms, and its marks are the means around their 10% and 90% points. Its count includes its share of the bonds, so a formally empty shell has one too.", "Energies are from the valence-band top, and states are counted down to −17 eV. A shell may have gaps between its marks, so its centre is a mean and needn't be a level. Weight in a distant band can pull a mark far out, and the centre too.", "The shares of the highest filled and the lowest empty state are means over any states that are degenerate with them. Those within 0.3 eV can differ, since a flatter band nearby can outweigh that state.", "The empty d shell of Cs isn't projected on, so the other atoms' shares take in part of that weight.", "These states are calculated without spin–orbit coupling, which would split Cs 5p and I 5p.", "The remaining notes are on the crystal's structure and ground state.", "The gap of a halide in r²SCAN+rVV10 is typically 25 to 35% too narrow, by our tests.", "With spin–orbit coupling a gap in r²SCAN+rVV10 is usually too narrow, so it needn't be nearer the real one than the gap without."], "caution": "Some of these results are doubtful; see the notes after them.", "values": {"filled_shells": {"Cs 5p": {"electrons_per_atom": 6.0, "centre_eV": -7.55, "lower_mark_eV": -7.6, "upper_mark_eV": -7.5}, "K 3p": {"electrons_per_atom": 6.0, "centre_eV": -13.32, "lower_mark_eV": -13.3, "upper_mark_eV": -13.3}, "I 5p": {"electrons_per_atom": 5.7, "centre_eV": -1.42, "lower_mark_eV": -3.0, "upper_mark_eV": -0.4}}, "shares_within_0.3_eV_of_the_valence_band_top_percent": {"I 5p": 99, "the rest": 1}, "shares_within_0.3_eV_of_the_conduction_band_bottom_percent": {"I 5p": 10, "the rest": 90}, "shares_of_the_highest_filled_state_percent": {"I 5p": 99, "the rest": 1}, "shares_of_the_lowest_empty_state_percent": {"I 5p": 8, "the rest": 92}}, "structure": {"cell": {"a": 5.784, "c": 30.033}, "sites": [["Cs", "4e", 0, 0, 0.1792], ["K", "2a", 0, 0, 0], ["Mg", "4e", 0, 0, 0.4011], ["I", "2b", 0, 0, 0.5], ["I", "4e", 0, 0, 0.306], ["I", "8g", 0, 0.5, 0.0914]], "relaxed_in": "r²SCAN+rVV10", "starting_structure": "a calculated one from the Alexandria database"}, "ground_state": {"method": "r²SCAN+rVV10", "program": "our DFT code", "energy_above_hull_meV_per_atom": 61, "magnetic_order": "none"}, "notes_on_the_results": {"notes": ["The highest energy at which Cs 5p holds most of the states is −7.50 eV, and the next band begins 2.80 eV above that. The highest energy at which K 3p holds most of the states is −13.30 eV, and the next band begins 1.00 eV above that.", "The rest of the states lies in shells that aren't named, such as most elements' outer s, or in no orbital, as between the atoms. At the conduction-band bottom it is so large that the named shells are a poor description. Most metals' empty p shells aren't projected on, so their neighbours' counts and shares take in part of that weight."]}, "run_times": {"this_property": ["Our DFT code, r²SCAN+rVV10 single point with density of states (12 atoms, 5×5×5 k-mesh, 10×10×10 k-mesh for the density of states): 22 s on 16 vCPUs (AMD EPYC)."]}}